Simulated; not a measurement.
{"formula": "Ti2FeNiRh2Al2", "space_group": "P-4m2", "property": "relaxed structure and formation energy", "method": {"name": "r²SCAN", "program": "dft", "known_error": "On magnetic metals in our tests, it missed measured formation enthalpies by 0.08 eV per atom and volumes by 2% on average. Its competing phases and elements may have used any of our builds. Put on one zero, their energies agreed within 0.13 meV per atom in nine of ten, but about one magnetic run in fifty ended in another state."}, "notes": ["A learned potential took the relaxation's first steps, and DFT finished it. No distortion of lower symmetry was looked for, except any that an order of spins or orbitals brings, so the crystal may be unstable against one.", "The hull is built from a list of measured and predicted phases of these elements, in the same method. Most of those were relaxed by a learned potential and then loosely by DFT, which in a few left the potential's cell as it was.", "In our tests the cohesive energies of 22 transition metals missed by 0.4 eV per atom on average, and a compound carries its elements' errors in proportion.", "The states at the Fermi level are averaged over about 0.1 eV.", "A label such as Rh1 counts that element's sites, in the structure's order.", "Our list of phases has no other structure of this formula, so none was compared.", "r²SCAN puts the magnetic metals Cr, Fe and Co too low in energy beside many of their compounds, so one that has been made can seem unstable, most of all where that element is among its competing phases. In our tests, the formation energies of CoSb, Co₂P, Zr₂Co, HfCo₂, FeGe, FeSi and Cr₃Si lay about 0.1 to 0.2 eV per atom above measured ones, but those of Pt's alloys with Cr or Fe (CrPt₃, FePt, FePt₃ and Fe₃Pt) lay about as far below.", "r²SCAN can give a metal moments that are too large, or that the real one lacks, and can choose the wrong order."], "structure": {"cell": {"a": 4.235, "c": 5.917}, "sites": [["Ti", "2g", 0, 0.5, 0.2452], ["Fe", "1a", 0, 0, 0], ["Ni", "1c", 0.5, 0.5, 0.5], ["Rh", "1b", 0.5, 0.5, 0], ["Rh", "1d", 0, 0, 0.5], ["Al", "2g", 0, 0.5, 0.7497]], "relaxed_in": "r²SCAN", "before_relaxation": {"source": "a calculated one from the Open Quantum Materials Database", "space_group": "P-4m2", "cell": {"a": 4.229, "c": 5.997}, "sites": [["Ti", "2g", 0, 0.5, 0.2457], ["Fe", "1a", 0, 0, 0], ["Ni", "1c", 0.5, 0.5, 0.5], ["Rh", "1b", 0.5, 0.5, 0], ["Rh", "1d", 0, 0, 0.5], ["Al", "2g", 0, 0.5, 0.7485]]}}, "values": {"formation_energy_eV_per_atom": -0.779, "energy_above_hull_meV_per_atom": 13, "cohesive_energy_eV_per_atom": 5.37, "band_gap_eV": 0.0, "states_at_fermi_level_per_eV_per_atom": 0.47, "unenhanced_sommerfeld_coefficient_mJ_per_K2_per_mol_of_atoms": 1.11, "density_g_per_cm3": 7.35, "volume_Å3_per_atom": 13.27, "magnetic_order": "antiferromagnetic", "kind_of_order_is_decided_in_this_method": true, "net_moment_μB_per_formula_unit": 0.0, "dimensions_of_bonding": 3, "is_polar": false, "nearest_neighbours_Å": {"Ti–Fe": 2.57, "Ti–Rh": 2.57, "Ni–Al": 2.58, "Rh–Al": 2.58}, "neighbours": {"Ti": "2 Fe at 2.57 Å, 4 Rh (2 at 2.57 and 2 at 2.60 Å), 2 Ni at 2.60 Å and 6 Al (1 at 2.93, 1 at 2.98 and 4 at 3.00 Å)", "Fe": "4 Ti at 2.57 Å, 4 Al at 2.58 Å and 6 Rh (2 at 2.96 and 4 at 2.99 Å)", "Ni": "4 Al at 2.58 Å, 4 Ti at 2.60 Å and 6 Rh (2 at 2.96 and 4 at 2.99 Å)", "Rh1": "4 Ti at 2.57 Å, 4 Al at 2.58 Å, 2 Ni at 2.96 Å and 4 Fe at 2.99 Å", "Rh2": "4 Al at 2.58 Å, 4 Ti at 2.60 Å, 2 Fe at 2.96 Å and 4 Ni at 2.99 Å", "Al": "2 Ni at 2.58 Å, 4 Rh at 2.58 Å, 2 Fe at 2.58 Å and 6 Ti (1 at 2.93, 1 at 2.98 and 4 at 3.00 Å)"}, "lowest_mixture_of_other_formulas": [{"formula": "TiFeRhAl", "space_group": "F-43m", "share_of_atoms": 0.5, "formation_energy_eV_per_atom": -0.727, "structure_is_from": "Alexandria"}, {"formula": "Ni2TiAl", "space_group": "Fm-3m", "share_of_atoms": 0.25, "formation_energy_eV_per_atom": -0.636, "structure_is_from": "the Materials Project"}, {"formula": "Rh2TiAl", "space_group": "I4/mmm", "share_of_atoms": 0.25, "formation_energy_eV_per_atom": -1.077, "structure_is_from": "OQMD"}], "energy_above_that_mixture_meV_per_atom": 13}, "notes_on_the_results": {"notes": ["The formation energy is relative to ω-Ti (lower in r²SCAN than its usual form), ferromagnetic bcc Fe, ferromagnetic fcc Ni, fcc Rh and fcc Al."]}, "run_times": {"relaxation_and_ground_state": ["The learned potential PET-OMat, first guess at the structure, which DFT may not use (8 atoms): 18 s on 4 vCPUs (AMD EPYC).", "r²SCAN single point (8 atoms, 96 k-points, spin-polarised): 14 s on 4 vCPUs (AMD EPYC).", "r²SCAN relaxation (8 atoms, 384 k-points, spin-polarised, 7 steps): 51 s on 16 vCPUs (Intel Xeon).", "r²SCAN relaxation, 10 runs: from 16 s (8 atoms, 864 k-points, 4 steps) to 48 s (16 atoms, 144 k-points, spin-polarised, 9 steps) on 16 vCPUs (AMD EPYC), summing to 4.7 min.", "r²SCAN relaxation (8 atoms, 392 k-points, 4 steps): 17 s on 4 vCPUs (AMD EPYC).", "r²SCAN single point, 15 runs: from 10 s (8 atoms, 400 k-points, light settings) to 51 s (16 atoms, 200 k-points, spin-polarised, light settings) on 4 vCPUs (AMD EPYC), summing to 7.9 min.", "r²SCAN single point, 4 runs (16 atoms, spin-polarised): from 24 s (256 k-points, light settings) to 46 s (250 k-points, light settings) on 16 vCPUs (AMD EPYC), summing to 2.5 min.", "r²SCAN single point (16 atoms, 256 k-points, spin-polarised, light settings): 3.9 min on 16 vCPUs (AMD EPYC).", "r²SCAN single point, 3 runs (8 atoms, spin-polarised, light settings): from 3.3 min (400 k-points) to 4.6 min (512 k-points) on 4 vCPUs (AMD EPYC), summing to 12 min.", "r²SCAN single point with band energies (16 atoms, 432 k-points, bands at 112 k-points, spin-polarised): 43 s on 16 vCPUs (AMD EPYC).", "Together these used 4.7 vCPU-hours."]}}